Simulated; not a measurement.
{"step": "Hf(MeCp)(NH3)* → Hf(MeCp)(NH2)* + H*", "abbreviations": {"MeCp": "methylcyclopentadienyl, C6H7"}, "face": "HfN(100)", "about": "Part of a network of reactions for the thermal atomic layer deposition of HfN on itself. The slab was cut from the crystal at rev-vdW-DF2's lattice (a = 4.529 Å), and is 6.9 Å thick, with its lowest 50% of atoms held and Hf and N outermost. In rev-vdW-DF2 it had the lowest surface energy of 6 endings with the film's own formula, of 6 low-index faces that aren't polar, each in its smallest cell. In rev-vdW-DF2's tests of this slab with Cl, CO and an adatom, a finer k-mesh than the energies' moved an energy of adsorption by up to 0.02 eV (1.1%), a wider cell (where the site was the same) by 0.01 eV (0.6%), and more held layers by 0.07 eV (3.0%), where the percentages are of those energies' mean size. Its low work function can bring the program's warning of density in the vacuum, but 7.5 Å more vacuum moved the energies of NH₃, NH₂ and Br by at most 0.001 eV (0.1% of their binding). Vibrations are taken on a rigid slab, so by the reduced mass the stretch of a bond to one of its N, other than H's, can be a quarter or more too low.", "method": "Plane-wave PAW DFT in our DFT code. rev-vdW-DF2 made the structures and vibrations, from starts that learned potentials proposed, and r²SCAN+rVV10, optB88-vdW and RPBE are single points on those structures. optB88-vdW is close kin to rev-vdW-DF2, so their agreement shows little, and RPBE has no dispersion, so it binds large fragments too weakly. A star marks what is adsorbed. Each fragment is alone in its cell on a clean face, where a film that grows is crowded and rough. Energies are electronic, with no zero-point energy unless they say so. The slab is Hf40N40, with its lowest 40 atoms held, in a cell of 1.03 nm² by 27.5 Å, with a dipole correction. Its k-mesh is 2×2 shifted for structures and 3×3 for energies, which are extrapolated from a Gaussian smearing of 0.2 eV. Each energy had a search for lower electronic states. rev-vdW-DF2's also tested for a magnet, and the other methods have spin only where it found one. Wavenumbers are with the slab held still, so by the reduced mass the stretch of a bond to one of its atoms is too low, by up to about half where that atom is much the lighter. Reactants and products are each at their lowest found, and apart, from runs that aren't among those timed here. Atoms count as bonded within 1.22 times the sum of their covalent radii plus 0.1 Å, and hollows of different stacking aren't told apart.", "search": "The learned potential PET-MAD began 18 scans and 40 guesses with the bonds half made, and refined the lowest, which it also tried at 24 other places. Another learned potential climbed from 32 copies of the lowest tops. DFT tried 4 of the lowest paths, and a lower one may exist. Moves between sites and conformers are taken to be faster than the step. One calculator jumped between all these structures, which is the likely cause of any warning on its trajectory's energy.", "known_errors": ["Against 15 barriers of small molecules on Ru, Rh, Ir and NiAl, derived from measurements (three are those of functionals that match molecular beams, one of them RPBE), the mean absolute error was 0.41 eV (46% of the mean size) in rev-vdW-DF2, 0.50 (55%) in r²SCAN+rVV10, 0.35 (39%) in optB88-vdW and 0.16 (18%) in RPBE. On average rev-vdW-DF2 put the 7 from the gas 0.56 eV (77%) too low, the 5 splittings on the surface 0.29 eV (31%) too low and the 3 recombinations 0.28 eV (22%) too high. In rev-vdW-DF2, 29 differences between them of over 0.2 eV (0.87 on average) were 58% off, and 86% had the right sign. So rev-vdW-DF2 missed our pass mark (0.2 eV and 25%, with differences under 50% off and 85% right in sign). RPBE met it. Trends between faces are barely tested. No measured case had a halogen, a precursor or a large ligand, or was on Mo or a silicide.", "In all 26 whole reactions that were checked against tabulated enthalpies (of metal halides, carbonyls and RuO₄), all four methods put the way from the gaseous precursor to the film too far uphill, by a mean 1.6 to 1.9 eV a molecule (47% to 57% of the mean size). Their spread doesn't show this error, and how it's shared among the steps is unknown.", "A random 162 steps were searched again on PET-MAD alone, about three times as hard and from another seed. In rev-vdW-DF2 its top was over 0.1 eV lower (about 14% of a typical barrier) in 24, and that much higher in 11. Only 10 of the lower ones were converged saddles that lead to the products, and those were at most 0.5 eV lower.", "As a test of the program alone, VASP made r²SCAN+rVV10 single points on the same structures for 1099 steps of smaller fragments without spin. Its barriers differed from our DFT code's by a mean 0.004 eV (0.6% of their mean size), and by at most 0.03."], "outcome": "The top is a saddle that was converged on DFT's forces, with a negative curvature along its mode. DFT relaxations from its two sides gave the structures before and after it. Those could stop at 0.05 eV/Å, so either may be a shelf and no true minimum.", "top_above_the_reactants_eV": {"rev-vdW-DF2": 0.26, "r²SCAN+rVV10": 0.2, "optB88-vdW": 0.26, "RPBE": 0.45, "range": "0.25 eV, 85% of their mean size (0.06 eV without RPBE)"}, "reaction_energy_eV": {"rev-vdW-DF2": -1.89, "r²SCAN+rVV10": -2.26, "optB88-vdW": -2.05, "RPBE": -1.93, "range": "0.37 eV, 18% of their mean size (0.37 eV without RPBE)", "signs": "agree"}, "rates": {"about": "By transition-state theory, at kT/h over the highest in free energy of the top and the two sides, with no tunnelling, diffusion or count of equivalent paths. Where two fragments meet, a constant is per site, and is to be multiplied by both coverages. The adsorbate's atoms vibrate harmonically on a rigid slab, with imaginary modes and those under 50 cm⁻¹ raised to that, which understates the entropy of what is loosely bound.", "°C": [200, 300, 400], "forward": {"rev-vdW-DF2_zero_point_change_to_the_top_eV": -0.15, "rev-vdW-DF2_prefactor_over_the_top_at_300_°C_per_s": "9.7e+11", "log10_rate_constant_per_s": {"rev-vdW-DF2": [10.9, 11.1, 11.2], "r²SCAN+rVV10": [11.5, 11.6, 11.6], "optB88-vdW": [10.8, 11.0, 11.2], "RPBE": [8.8, 9.3, 9.7], "range": [2.7, 2.3, 1.9], "range_without_RPBE": [0.7, 0.6, 0.4]}}, "backward": {"rev-vdW-DF2_zero_point_change_to_the_top_eV": 0.0, "rev-vdW-DF2_prefactor_over_the_top_at_300_°C_per_s": "5.9e+12", "log10_rate_constant_per_s": {"rev-vdW-DF2": [-10.1, -6.1, -3.3], "r²SCAN+rVV10": [-13.5, -8.9, -5.7], "optB88-vdW": [-11.9, -7.6, -4.6], "RPBE": [-12.7, -8.2, -5.1], "range": [3.4, 2.8, 2.4], "range_without_RPBE": [3.4, 2.8, 2.4]}}}, "in_rev-vdW-DF2": {"apart": {"Hf(MeCp)(NH3)*": "Hf to 4 Hf and 1 N; C to 1 Hf; H to 1 Hf", "Hf(MeCp)(NH2)*": "Hf to 4 Hf and 1 N; C to 1 Hf; N to 1 Hf", "H*": "H to 1 Hf"}, "along_the_path": {"before": {"eV_against_the_top_on_the_structures_mesh": -0.22, "parting_N15–H16_Å": 1.03, "bonded": "Hf to 4 Hf and 1 N; C to 1 Hf; N to 1 Hf"}, "top": {"eV_against_the_top_on_the_structures_mesh": 0.0, "parting_N15–H16_Å": 1.22, "bonded": "Hf to 4 Hf and 1 N; C to 1 Hf; N to 1 Hf"}, "after": {"eV_against_the_top_on_the_structures_mesh": -2.84, "parting_N15–H16_Å": 2.87, "bonded": "Hf to 4 Hf and 1 N; N to 1 Hf; H to 1 Hf"}}, "at_the_top": {"bonds_to_the_slab_Å": {"Hf1–N(s)": [2.16], "Hf1–Hf(s)": [3.06, 3.14, 3.15, 3.23], "C7–Hf(s)": [2.85], "N15–Hf(s)": [2.64]}, "own_bonds_Å": {"Hf1–C6": 2.48, "C2–C6": 1.5, "Hf1–C7": 2.41, "C6–C7": 1.44, "Hf1–C9": 2.46, "C7–C9": 1.44, "Hf1–C11": 2.52, "C9–C11": 1.42, "Hf1–C13": 2.53, "C6–C13": 1.42, "C11–C13": 1.42, "Hf1–N15": 2.25, "Hf1–H16": 2.06, "N15–H16": 1.22}, "bader_charge_e": 0.0, "bader_charges_e": {"Hf1": 1.19, "C2": 0.04, "C6": -0.12, "C7": -0.3, "C9": -0.17, "C11": -0.16, "C13": -0.16, "N15": -1.2}, "work_function_eV": {"clean": 2.87, "with_it": 2.71}, "d_band_centre_of_the_bonded_atoms_when_clean_eV": 1.44, "largest_move_of_a_slab_atom_Å": 0.13, "wavenumbers_cm-1": "1032i 50 58 66 79 90 117 139 170 180 194 260 276 316 335 423 483 548 585 589 619 732 762 807 819 839 849 910 959 979 1009 1026 1048 1188 1218 1307 1321 1351 1365 1381 1412 1428 1431 1458 1547 2906 2963 2966 3009 3050 3108 3123 3136 3282", "structure_Å": "Hf1 0.00 0.00 2.08; C2 0.89 -3.13 3.58; H3 1.01 -3.56 2.57; H4 1.63 -3.62 4.24; H5 -0.12 -3.39 3.94; C6 1.10 -1.65 3.57; C7 2.10 -0.95 2.79; H8 2.90 -1.45 2.23; C9 2.13 0.42 3.24; H10 2.80 1.19 2.88; C11 1.15 0.56 4.25; H12 0.90 1.48 4.77; C13 0.52 -0.70 4.45; H14 -0.27 -0.92 5.17; N15 -2.19 0.32 2.44; H16 -1.86 -0.85 2.37; H17 -3.14 0.16 2.03; H18 -2.35 0.71 3.38; Hf(s) -2.14 1.07 -0.09; Hf(s) 0.95 2.10 -0.06; Hf(s) 1.96 -1.00 -0.05; Hf(s) -1.11 -2.05 -0.02; N(s) -0.12 0.04 -0.08"}}, "run_times": ["a search for a fragment's poses with the learned potential PET-MAD (98 atoms): 963 s on 16 vCPUs (AMD EPYC).", "a search for a step's saddles with the learned potential PET-MAD (98 atoms): 1,729 s on 16 vCPUs (Intel Xeon).", "rev-vdW-DF2 search for a saddle and its ends in our DFT code, with the learned potential PET-MAD choosing the steps, 2 runs (98 atoms): 882 to 3,228 s each on 16 vCPUs (AMD EPYC, Intel Xeon).", "rev-vdW-DF2 relaxation of a slab in our DFT code (80 atoms): 41 s on 16 vCPUs (AMD EPYC).", "rev-vdW-DF2 single point on a slab in our DFT code, with a search for lower electronic states, 3 runs (80 to 98 atoms): 36 to 655 s each on 16 vCPUs (AMD EPYC).", "r²SCAN+rVV10 single point on a slab in our DFT code, with a search for lower electronic states, 2 runs (80 to 98 atoms): 251 to 328 s each on 16 vCPUs (AMD EPYC, Intel Xeon).", "optB88-vdW single point on a slab in our DFT code, with a search for lower electronic states, 2 runs (80 to 98 atoms): 84 to 99 s each on 16 vCPUs (AMD EPYC, Intel Xeon).", "RPBE single point on a slab in our DFT code, with a search for lower electronic states, 2 runs (80 to 98 atoms): 103 to 116 s each on 16 vCPUs (Intel Xeon).", "searches for saddles and their ends with a learned potential, and not DFT (98 atoms): 26 s on one shared H100.", "rev-vdW-DF2 force constants of an adsorbate by finite differences in our DFT code, 3 runs (98 atoms): 836 to 1,472 s each on 16 vCPUs (AMD EPYC, Intel Xeon)."]}